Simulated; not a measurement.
{"formula": "Na4PbCl6", "space_group": "Cmcm", "property": "band gap", "method": {"name": "HSE06, without phonons or spin–orbit coupling, but for the values that name the coupling", "program": "dft", "known_error": "In our tests on ten halides of Tl or Pb, HSE06 without spin–orbit coupling missed the measured gap by 0.3 eV on average, either way."}, "notes": ["HSE06's band edges were sought on its k-mesh, at points where the ground state's bands lie at or near their edges, and where its own levels pointed to a narrower gap. So a place that symmetry doesn't fix is usually taken from those bands, and is only rough.", "The change that spin–orbit coupling makes to the gap is from HSE06 made self-consistent with it.", "In our tests on five halides of Tl or Pb, HSE06's gap with the coupling was 0.4 to 1.0 eV narrower than the measured one.", "Coordinates of k are in the reciprocal axes of the conventional cell."], "values": {"band_gap_eV": 5.23, "gap_type": "indirect", "valence_top_at": "near k = (0.2, 0, 0)", "conduction_bottom_at": "zone-boundary point k = (0, 1, 0.5)", "least_direct_gap_eV": 5.38, "least_direct_gap_at": "zone-boundary point k = (0, 1, 0)", "band_gap_with_spin_orbit_eV": 4.37, "least_direct_gap_with_spin_orbit_eV": 4.5}, "structure": {"cell": {"a": 3.98, "b": 13.091, "c": 20.036}, "sites": [["Na", "8f", 0, 0.0946, 0.125], ["Na", "8f", 0, 0.3605, 0.0397], ["Pb", "4c", 0, 0.8424, 0.25], ["Cl", "4a", 0, 0, 0], ["Cl", "4c", 0, 0.1838, 0.25], ["Cl", "8f", 0, 0.2704, 0.5874], ["Cl", "8f", 0, 0.4506, 0.1633]], "relaxed_in": "r²SCAN", "starting_structure": "a calculated one from the Alexandria database"}, "ground_state": {"method": "r²SCAN", "program": "dft", "energy_above_hull_meV_per_atom": 12, "band_gap_eV": 4.66, "band_gap_with_spin_orbit_eV": 3.77, "magnetic_order": "none"}, "run_times": {"this_property": ["HSE06 single point with band energies, 2 runs (22 atoms): 18 s (12 k-points, bands at 3 k-points) and 21 s (15 k-points, bands at 7 k-points) on 16 vCPUs (AMD EPYC).", "HSE06+SOC single point with band energies (22 atoms, 12 k-points, bands at 3 k-points): 92 s on 32 vCPUs (Intel Xeon).", "Together these used 59 vCPU-minutes."]}}